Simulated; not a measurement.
{"film": "densified amorphous SiO₂", "guest": "Ti", "charge": "+2", "method": "Plane-wave PAW DFT in our DFT code, at Γ, in fixed periodic cells with one added atom of the guest. Many starts were proposed by a learned potential, and r²SCAN found every structure here, with a cutoff of 330 eV, coarse grids and a held total spin. Energies are single points at those structures, with a free spin and the program's search for lower electronic states, in r²SCAN, r²SCAN+rVV10 and PBEsol at 570 eV, and in HSE06 and DD-PBE0 at 510 eV. (The cutoffs are smooth, and the program's warnings quote their upper ends, 10% higher.) Another method may prefer another site, spin or path than r²SCAN's. DD-PBE0 is PBE0 with 1/ε∞ of exact exchange, here 0.43. A full shell with a wide gap was tested for a magnetic state only in r²SCAN. There is no spin–orbit coupling, and no thermal or zero-point term. A cell's highest filled and lowest empty Kohn–Sham levels are given where they lie at the guest, shifted for its images, which can put them outside the gap.", "cells": "The film is modelled by 5 periodic cells, with no surface, which were chosen from 12 for a low energy and a wide gap. Each was built from chosen groups, with no dangling bond, by Wooten, Winer and Weaire's bond switching on our own rough springs, at a chosen 2.7 g/cm³, so its chemistry is assumed, and a deposited film has more defects. The learned potential PET-MAD-S 1.6 then relaxed each, with or without a brief anneal, and kept whichever of 40 or more local disturbances lowered it, and r²SCAN+rVV10 relaxed it to zero stress. This record uses 2 of them.", "check_against_measurements": "This film and charge haven't been checked. In the method's main check, which it missed, singly charged ions' barriers in SiO₂ and As₂Se₃ were about a quarter too low. Six looser comparisons were from 56% too low to 31% too high, and four disputed or doubtful measurements were missed by factors of 2 to 9.", "known_errors": "Cells' barriers scatter by a median 21% of their mean. A missed chain leaves a barrier too high, and a missed site too low. Searched twice as hard from another seed, 11 barriers under 2.8 eV moved by a mean of 7% (37% at worst). Higher ones are usually too high: 11 moved by a mean of 12% (39% at worst), mostly downwards. The RPA, at r²SCAN's structures, differed from 113 full shells' barriers by a mean of 4%, and VASP's r²SCAN from 14 barriers by 1%. In cells four times as large, 9 barriers at charge +1 moved by a mean of 1.4%, and 3 other saddles weren't found again. Real films have rarer and deeper traps, and other defects, than a few small cells do.", "film_alone": {"atoms_in_a_cell": {"Si": 40, "O": 80}, "density_g_per_cm3": 2.57, "r²SCAN_permittivity_at_Γ_as_a_median_of_three_cells": {"static": 4.32, "optical": 2.33}, "gap_at_Γ_eV": {"r²SCAN": 6.37, "r²SCAN+rVV10": 6.26, "PBEsol": 5.62, "HSE06": 7.54, "DD-PBE0": 10.23}}, "definitions": "A cell's barrier is the highest top on the lowest chain of hops found that takes the guest from its lowest site to a site at least 10 Å away, and counts from the lowest site. The search, in r²SCAN, pulled the guest from the low sites in many directions, ran elastic bands between some of them, converged the saddles that mattered, and relaxed to both sides of each. The other methods were run only at the first site and r²SCAN's one or two highest tops, so they can miss their own highest. It's that atom's own barrier, with no field and no other defect. The charge is the whole cell's, and the barrier has no correction for its images. The film's strain energy is that of its atoms as they stand, with the guest taken away, over the untouched film. Its lasting change compares the last site with the first, each emptied and relaxed. Two of the film's atoms count as bonded up to 0.33 Å over their covalent radii's sum, unless both are Si, Ge, B or P and they share two or more N, O or C neighbours. A bond is listed as broken or made only if their distance also changes by over 0.5 Å, and a metal's contacts with metals, Si or Ge aren't listed.", "this_charge's_mean_energy_over_the_stablest_at_mid-gap_eV": {"r²SCAN": 0.0, "HSE06": 0.0}, "mean_barrier_eV": {"r²SCAN": 1.58, "r²SCAN+rVV10": 1.6, "PBEsol": 1.49, "HSE06": 1.52, "DD-PBE0": 1.52}, "methods_spread_percent_of_r²SCAN's": 7, "methods_agree_on_the_cells'_order": true, "rates": {"about": "log₁₀ of the rate a second of such a move, from each method's mean barrier, with an assumed prefactor of 10¹³ a second, no field, and the film and the charge unchanged. An error of 0.2 eV is 1.5 powers of ten at 400 °C.", "100 °C": {"r²SCAN": -8.3, "r²SCAN+rVV10": -8.6, "PBEsol": -7.1, "HSE06": -7.5, "DD-PBE0": -7.5, "r²SCAN's_slowest_and_fastest_cells": [-9.5, -7.1]}, "400 °C": {"r²SCAN": 1.2, "r²SCAN+rVV10": 1.0, "PBEsol": 1.8, "HSE06": 1.6, "DD-PBE0": 1.6, "r²SCAN's_slowest_and_fastest_cells": [0.5, 1.9]}}, "by_cell": {"cell 1": {"search": "245 pulls and 31 bands met 76 sites and 17 converged saddles, in 6,478 force calls, of which the last 4,105 gained little or nothing.", "barrier_eV": {"r²SCAN": 1.49, "r²SCAN+rVV10": 1.51, "PBEsol": 1.45, "HSE06": 1.42, "DD-PBE0": 1.43}, "r²SCAN": {"lowest_site": {"film's_bonds_changed": "none", "neighbours_Å": "O 2.14, O 2.25, O 2.34, O 2.35, O 2.39, O 2.43, O 2.48", "guest's_Bader_charge_e": 1.63, "cell's_moment_μB": 2.0, "guest's_Hirshfeld_moment_μB": 1.75, "highest_filled_level": {"over_the_film's_valence_edge_eV": 1.78, "share_on_the_guest": 0.85}, "lowest_empty_level": {"over_the_film's_valence_edge_eV": 3.74, "share_on_the_guest": 0.82}, "film's_strain_energy_eV": 1.8, "atoms_within_3.6_Å_of_the_guest_xyz": "O -1.16 -0.50 -1.73; O 1.48 0.87 1.46; O 0.80 1.09 -1.91; O 2.20 -0.76 -0.26; O -0.97 2.17 0.19; O -2.07 0.25 1.26; O -0.50 -2.42 0.21; Si -0.25 0.29 -2.89; Si 2.62 -0.34 1.29; Si -1.78 1.85 1.59; O -0.64 1.81 2.74; O 1.22 -2.65 -1.74; Si 0.99 1.92 2.68; Si -2.79 -0.91 -1.83; Si 1.90 2.36 -1.76; Si -0.11 -3.34 -1.15; Si 2.62 -2.09 -1.20; O 1.22 3.31 -0.64"}, "highest_top": {"distance_from_the_lowest_site_Å": 4.7, "film's_bonds_changed_since_then": "none", "neighbours_Å": "O 2.05, O 2.08, O 2.26, O 2.39, O 2.78", "guest's_Bader_charge_e": 1.63, "cell's_moment_μB": 2.0, "guest's_Hirshfeld_moment_μB": 1.78, "highest_filled_level": {"over_the_film's_valence_edge_eV": 1.11, "share_on_the_guest": 0.84}, "lowest_empty_level": {"over_the_film's_valence_edge_eV": 2.53, "share_on_the_guest": 0.85}, "film's_strain_energy_eV": 1.97, "atoms_within_3.6_Å_of_the_guest_xyz": "O 0.33 1.95 -0.54; O -0.83 -1.73 0.81; O 0.73 -0.92 -1.93; O -2.18 0.35 0.93; O 2.39 -1.41 -0.05; Si -1.93 -1.04 1.82; Si 1.69 -2.17 -1.31; Si -0.98 -2.96 -0.33; Si -0.47 2.49 -1.94; Si 1.66 2.73 0.12; O 2.63 1.66 0.88; O 0.55 -3.18 -0.79; Si 1.17 0.19 -3.13; O 0.20 1.48 -3.01; O -1.91 -2.38 -1.50; O -1.33 -0.52 3.21; O -2.06 2.26 -1.84"}, "hops": [{"top_eV": 1.18, "top_is": "a site with next to no barrier beside it", "neighbours_at_the_top_Å": "O 2.20, O 2.22, O 2.28, O 2.39, O 2.43, O 2.57", "next_site_eV": 0.54, "neighbours_there_Å": "O 2.17, O 2.22, O 2.29, O 2.31, O 2.37, O 2.38", "guest_moves_Å": 3.6, "film's_largest_move_Å": 0.5, "lesser_sites_passed": 4}, {"top_eV": 1.49, "neighbours_at_the_top_Å": "O 2.05, O 2.08, O 2.26, O 2.39, O 2.78", "next_site_eV": 0.71, "neighbours_there_Å": "O 2.14, O 2.15, O 2.21, O 2.34, O 2.42", "guest_moves_Å": 2.4, "film's_largest_move_Å": 0.3}, {"top_eV": 1.25, "top_is": "the highest point of a pull or a band, as no saddle converged", "neighbours_at_the_top_Å": "O 2.13, O 2.15, O 2.31, O 2.58, O 2.80", "next_site_eV": 0.91, "neighbours_there_Å": "O 2.13, O 2.17, O 2.19, O 2.21, O 2.23, O 2.79", "guest_moves_Å": 2.8, "film's_largest_move_Å": 0.3}, {"top_eV": 1.32, "neighbours_at_the_top_Å": "O 2.14, O 2.16, O 2.18, O 2.27, O 2.50, O 2.58", "next_site_eV": 0.35, "neighbours_there_Å": "O 2.11, O 2.22, O 2.23, O 2.28, O 2.31, O 2.72", "guest_moves_Å": 3.1, "film's_largest_move_Å": 0.5, "lesser_sites_passed": 1}, {"top_eV": 1.41, "neighbours_at_the_top_Å": "O 2.21, O 2.26, O 2.31, O 2.43, O 2.58", "next_site_eV": 0.49, "neighbours_there_Å": "O 2.15, O 2.28, O 2.28, O 2.35, O 2.40, O 2.65", "guest_moves_Å": 5.5, "film's_largest_move_Å": 0.8, "lesser_sites_passed": 4}, {"top_eV": 1.25, "top_is": "the highest point of a pull or a band, as no saddle converged", "neighbours_at_the_top_Å": "O 2.03, O 2.12, O 2.15, O 2.25, O 2.63, O 2.75", "next_site_eV": 1.09, "neighbours_there_Å": "O 2.03, O 2.13, O 2.16, O 2.21, O 2.34", "guest_moves_Å": 1.9, "film's_largest_move_Å": 0.6}], "film's_bonds_changed_at_the_end": "none", "lasting_change_in_the_film_eV": 0.0}}, "cell 2": {"search": "324 pulls and 17 bands met 85 sites and 23 converged saddles, in 8,561 force calls, of which the last 3,906 gained little or nothing.", "barrier_eV": {"r²SCAN": 1.67, "r²SCAN+rVV10": 1.7, "PBEsol": 1.52, "HSE06": 1.61, "DD-PBE0": 1.6}, "r²SCAN": {"lowest_site": {"film's_bonds_changed": "none", "neighbours_Å": "O 2.22, O 2.27, O 2.27, O 2.36, O 2.38, O 2.41", "guest's_Bader_charge_e": 1.64, "cell's_moment_μB": 2.0, "guest's_Hirshfeld_moment_μB": 1.79, "highest_filled_level": {"over_the_film's_valence_edge_eV": 1.41, "share_on_the_guest": 0.87}, "lowest_empty_level": {"over_the_film's_valence_edge_eV": 2.85, "share_on_the_guest": 0.85}, "film's_strain_energy_eV": 1.68, "atoms_within_3.6_Å_of_the_guest_xyz": "O -2.06 0.19 -0.80; O -0.18 0.23 2.25; O -1.43 -1.65 0.64; O 0.60 0.18 -2.27; O 2.04 -0.28 1.20; O 0.49 2.23 -0.78; Si 1.41 0.37 2.57; Si -2.79 -1.17 -0.19; Si 1.15 1.77 -2.25; Si 0.24 -1.18 -3.21; O 3.23 -0.57 -1.02; O 0.67 -2.50 -2.36; O -2.44 1.46 2.04; Si -2.83 1.48 -1.54; Si -1.45 0.83 3.16; Si 3.40 -1.02 0.54"}, "highest_top": {"distance_from_the_lowest_site_Å": 7.2, "film's_bonds_changed_since_then": "none", "neighbours_Å": "O 2.04, O 2.04, O 2.19, O 2.48, O 2.68", "guest's_Bader_charge_e": 1.6, "cell's_moment_μB": 2.0, "guest's_Hirshfeld_moment_μB": 1.79, "highest_filled_level": {"over_the_film's_valence_edge_eV": 1.3, "share_on_the_guest": 0.85}, "lowest_empty_level": {"over_the_film's_valence_edge_eV": 2.77, "share_on_the_guest": 0.72}, "film's_strain_energy_eV": 2.28, "atoms_within_3.6_Å_of_the_guest_xyz": "O 1.70 1.13 0.10; O -1.71 -0.49 -1.00; O -1.67 -0.19 1.40; O 0.14 0.38 -2.45; O -0.32 2.35 1.26; Si -2.82 -0.03 0.18; Si -1.32 -0.34 -2.59; Si 1.33 2.44 1.11; Si 2.93 0.73 -1.01; Si -1.23 -0.22 3.02; O 0.09 -1.12 3.17; O -3.11 1.52 -0.12; O 3.37 -0.76 -0.61"}, "hops": [{"top_eV": 0.89, "neighbours_at_the_top_Å": "O 2.19, O 2.27, O 2.40, O 2.44", "next_site_eV": 0.69, "neighbours_there_Å": "O 2.26, O 2.32, O 2.33, O 2.34, O 2.44, O 2.58", "guest_moves_Å": 2.4, "film's_largest_move_Å": 0.5, "lesser_sites_passed": 1}, {"top_eV": 1.29, "neighbours_at_the_top_Å": "O 2.08, O 2.11, O 2.12, O 2.15, O 2.52", "next_site_eV": 0.33, "neighbours_there_Å": "O 2.18, O 2.25, O 2.31, O 2.33, O 2.34, O 2.36", "guest_moves_Å": 4.5, "film's_largest_move_Å": 0.6, "lesser_sites_passed": 4}, {"top_eV": 1.67, "neighbours_at_the_top_Å": "O 2.04, O 2.04, O 2.19, O 2.48, O 2.68", "next_site_eV": 0.78, "neighbours_there_Å": "O 2.11, O 2.21, O 2.27, O 2.36", "guest_moves_Å": 3.2, "film's_largest_move_Å": 0.4}, {"top_eV": 1.48, "neighbours_at_the_top_Å": "O 2.05, O 2.09, O 2.27, O 2.33, O 2.75", "next_site_eV": 0.78, "neighbours_there_Å": "O 2.10, O 2.12, O 2.13, O 2.22, O 2.25, O 2.68", "guest_moves_Å": 2.6, "film's_largest_move_Å": 0.4, "lesser_sites_passed": 1}, {"top_eV": 1.48, "neighbours_at_the_top_Å": "O 2.02, O 2.18, O 2.24, O 2.30, O 2.31, O 2.66", "next_site_eV": 0.58, "neighbours_there_Å": "O 2.10, O 2.14, O 2.17, O 2.29, O 2.36", "guest_moves_Å": 3.1, "film's_largest_move_Å": 0.5, "lesser_sites_passed": 2}, {"top_eV": 1.55, "neighbours_at_the_top_Å": "O 2.12, O 2.20, O 2.23, O 2.27, O 2.63, O 2.65, O 2.71, O 2.78", "next_site_eV": 0.9, "neighbours_there_Å": "O 2.12, O 2.15, O 2.17, O 2.23, O 2.24, O 2.35, O 2.85", "guest_moves_Å": 2.2, "film's_largest_move_Å": 0.3}], "film's_bonds_changed_at_the_end": "none", "lasting_change_in_the_film_eV": 0.0}}}, "run_times": ["further relaxations at one charge, in r²SCAN at the searches' cutoff, in our DFT code, 2 runs (121 atoms): 101 to 137 s each on one H100.", "a stretch of the search for hops, in r²SCAN at the searches' cutoff, in our DFT code, 2 runs (121 atoms): 2,457 to 3,136 s each on one H100.", "bands that could complete a lower chain, in r²SCAN at the searches' cutoff, in our DFT code, 2 runs (121 atoms): 101 to 116 s each on one H100.", "single points in r²SCAN, with the search for lower states, in our DFT code, 6 runs (120 to 121 atoms): 161 to 875 s each on 8 vCPUs (AMD EPYC 9755).", "single points in r²SCAN, then r²SCAN+rVV10, then PBEsol, with the search for lower states, in our DFT code, 6 runs (121 atoms): 217 to 465 s each on 8 vCPUs (AMD EPYC 9755).", "single points in HSE06, then DD-PBE0, with the search for lower states, in our DFT code, 6 runs (121 atoms): 41 to 56 s each on one H100.", "relaxations of the film with the guest taken out, in r²SCAN at the searches' cutoff, in our DFT code, 2 runs (120 atoms): 135 to 189 s each on 4 vCPUs (AMD EPYC 9755)."]}